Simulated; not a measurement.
{"formula": "BaSi6ON8", "space_group": "Imm2", "property": "point defect", "of": {"defect": "La on Ba's site"}, "method": {"name": "HSE06 supercell at one k-point, with the atoms held where r²SCAN left them after a search in PBEsol, and corrected for its size", "program": "VASP 6.6.1, with our DFT code for the band gap and the permittivities, and pydefect 0.10.1 for the correction", "known_error": "Twenty donors' levels were 0.13 eV from measured ones on average, but the eight deeper than 0.1 eV were 0.3 off and the worst 1.2."}, "notes": ["Charges from +1 to −3 were calculated, in a supercell of 64 atoms whose images lie 9.5 Å apart. There, at one mean-value k-point, away from Γ, VASP relaxed 17 defect structures with PBEsol, and then, with r²SCAN, the best at each charge that the defect held. A relaxation stops, often at its first step in the second functional, once it is predicted to gain under 4 meV more in the first or 8 meV in the second, and that gain is counted. One that runs out of steps may have up to 50 meV left. The size correction (after Kumagai and Oba) uses a static permittivity of 11.3 to 11.9 by axis.", "Where La has a partly filled d or f shell, its levels are less sure, since its structures and spins are r²SCAN's, and a hybrid too can misplace such a shell.", "This La has its usual valence at a charge of +1, so at −3 the last electrons may be trapped on the host's atoms beside it. Only the nearest neighbours are listed, so longer bonds may be left out.", "The remaining notes are on the crystal's structure and ground state.", "The gap in r²SCAN is typically 20 to 30% too narrow, by our tests."], "caution": "Some of these results are doubtful; see the notes after them.", "values": {"host_band_gap_eV": 5.62, "stable_charges": null, "transition_levels": [{"charges": "+1/0", "above_valence_band_eV": null, "below_conduction_band_eV": null}, {"charges": "0/-1", "above_valence_band_eV": null, "below_conduction_band_eV": null}, {"charges": "-1/-3", "above_valence_band_eV": null, "below_conduction_band_eV": null}]}, "structure": {"cell": {"a": 8.12, "b": 9.717, "c": 4.841}, "sites": [["Ba", "2a", 0, 0, 0], ["Si", "4d", 0, 0.339, 0.4615], ["Si", "8e", 0.1959, 0.3406, 0.9653], ["O", "2b", 0, 0.5, 0.379], ["N", "4c", 0.2282, 0, 0.4356], ["N", "4d", 0, 0.3121, 0.8111], ["N", "8e", 0.1747, 0.2776, 0.3037]], "relaxed_in": "r²SCAN", "starting_structure": "a calculated one from the Materials Project"}, "ground_state": {"method": "r²SCAN", "program": "our DFT code", "energy_above_hull_meV_per_atom": 0, "magnetic_order": "none"}, "notes_on_the_results": {"notes": ["VASP then ran HSE06 on five of the defect's structures and on the perfect cell, with the atoms held. Those are the states that were stable in r²SCAN or might become so, and the hybrid hasn't tested any other charge. The valence-band top is the perfect cell's highest level, moved by r²SCAN's step from its k-point to the true top, and the gap of 5.6 eV is HSE06's by our DFT code.", "The study in r²SCAN has these doubts. At a charge of 0 the electron settles on La, whose empty 4f levels r²SCAN puts too low, so that charge's energy and levels aren't settled. At a charge of −2 the electron settles on La, whose empty 4f levels r²SCAN puts too low, so that charge's energy and levels aren't settled. Whether a charge more negative than 0 is stable isn't known, since that turns on an energy that this method can't give. The hybrid ran only on its structures, so a level beside a charge of 0 and −2 isn't settled here either.", "As the Fermi level rises through the gap, the defect's charge seems to go from +1 to 0, then −1, then −3. (+1/0) isn't settled, and came out 4.27 eV above the valence-band top and 1.36 eV below the conduction-band bottom. (0/−1) isn't settled, and came out 4.59 eV above the valence-band top and 1.03 eV below the conduction-band bottom. (−1/−3) isn't settled, and came out 5.21 eV above the valence-band top and 0.42 eV below the conduction-band bottom. It takes more than one electron at once, but there the charge −2 lies 0.02 eV higher, so near that a negative U isn't shown.", "Counting from the valence-band top, the study from r²SCAN's energies, in the same gap, has (+1/0) at 4.30 eV; (0/−1) at 4.67 eV; (−1/−2) at 5.15 eV; (−2/−3) at 5.25 eV. Not all of that study's levels are settled.", "At a charge of +1, it has 7 N at 2.47 to 3.51 Å, where Ba had 10 N at 2.81 to 3.38 Å (of which 3 N are now 3.57 Å away), and lies 0.5 Å off the site. At a charge of 0, with one unpaired electron and 69% of the atoms' spin on one La, it has 7 N at 2.43 to 3.52 Å, where Ba had 10 N at 2.81 to 3.38 Å (of which 3 N are now 3.75 to 3.91 Å away), and lies 0.8 Å off the site. At a charge of −1, it has 5 N at 2.41 to 3.00 Å, where Ba had 10 N at 2.81 to 3.38 Å (of which 5 N are now 3.64 to 4.02 Å away), and lies 0.9 Å off the site. At a charge of −3, it has 4 N at 2.67 to 3.22 Å and 3 Si at 2.91 to 2.97 Å, where Ba had 10 N at 2.81 to 3.38 Å (of which 7 N are now 3.42 to 4.17 Å away), and lies 0.9 Å off the site.", "HSE06 often makes so wide a gap too narrow, by a few tenths of an eV or, in the widest, by over 2 eV, so levels may lie further from one edge or both than is given, and one just inside the true gap may be missed."]}, "run_times": {"this_property": ["Our DFT code, r²SCAN single point (16 atoms, 45 k-points): 7 s on 4 vCPUs (AMD EPYC).", "Our DFT code, HSE06 single point with band energies (16 atoms, 32 k-points, bands at 3 k-points): 35 s on 16 vCPUs (AMD EPYC).", "Our DFT code, r²SCAN single point with band energies (16 atoms, 108 k-points, bands at 4 k-points): 18 s on 4 vCPUs (AMD EPYC).", "Our DFT code, r²SCAN DFPT Γ-point phonons, permittivity and Born charges with their ground state (16 atoms, 45 k-points, further k-points of its own for the field's response): 31 s on 16 vCPUs (AMD EPYC).", "pydefect, finite-size charge corrections, 22 runs: 1 to 4 s each on 4 vCPUs, summing to 45 s.", "Its runs, timed or not, include those on the perfect crystal, and the semilocal search for the defect's structures."]}}